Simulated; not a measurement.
{"material": "amorphous Ge₃₉Si₁₁S₅₀", "nominal_atomic_percent": {"Ge": 39.0, "S": 50.0, "Si": 11.0}, "how_its_cells_were_made": "A learned potential (a NEP) cooled 6 melts of about 100 atoms (starting temperature 1200 K) at 0.7 K/ps, under 0.3 GPa, and another, PET-MAD, annealed them. VASP, in r²SCAN+rVV10 without spin, then relaxed each glass's atoms and volume at 0 K. The melts were cooled under a load, which was chosen to bring six trial glasses near their measured densities. So fast a quench leaves more disorder than a real glass has, and the composition may really crystallise or unmix.", "cell": "Number 1 of 6. One cell's values scatter about the glass's.", "atoms_in_the_cell": {"Ge": 39, "S": 50, "Si": 11}, "structure": {"method": "A learned potential's quench, last relaxed in r²SCAN+rVV10 by our DFT code.", "cubic_cell_side_angstrom": 13.59, "positions_angstrom": {"Ge": [[0.1, 2.94, 11.36], [8.65, 11.88, 8.26], [3.93, 4.67, 11.68], [8.34, 12.85, 0.66], [6.59, 13.31, 2.31], [5.66, 12.26, 11.13], [4.57, 13.48, 5.73], [7.52, 11.3, 12.55], [9.39, 1.38, 11.02], [12.03, 0.97, 0.21], [0.24, 10.62, 7.14], [1.05, 0.49, 7.75], [4.76, 1.79, 8.46], [0.68, 7.46, 10.37], [2.87, 3.44, 8.4], [2.77, 11.2, 10.36], [8.89, 3.43, 0.48], [0.86, 11.77, 5.06], [10.36, 13.22, 9.63], [12.22, 7.49, 2.85], [0.63, 12.0, 9.09], [5.07, 3.3, 1.85], [3.94, 0.1, 0.09], [12.8, 2.21, 3.72], [0.77, 0.72, 5.24], [2.09, 12.64, 12.39], [0.02, 0.42, 11.98], [11.86, 10.11, 11.47], [9.54, 1.17, 13.41], [7.2, 1.9, 9.95], [12.41, 12.36, 10.62], [8.61, 13.46, 5.38], [8.03, 7.38, 10.14], [11.47, 5.23, 0.9], [11.13, 3.09, 11.08], [3.11, 2.29, 0.77], [6.64, 4.54, 0.36], [9.4, 10.04, 11.54], [1.0, 3.04, 1.96]], "S": [[10.14, 6.77, 7.21], [10.1, 4.69, 12.52], [2.46, 4.33, 6.32], [13.45, 10.35, 3.57], [2.94, 1.24, 4.43], [1.85, 9.25, 11.57], [4.58, 12.44, 1.85], [6.16, 4.35, 11.76], [8.81, 9.69, 9.37], [6.84, 13.1, 9.22], [3.65, 6.2, 13.26], [10.4, 8.77, 3.69], [4.35, 8.06, 5.12], [6.48, 1.91, 2.91], [3.32, 13.55, 7.84], [0.81, 2.5, 8.82], [8.21, 2.69, 7.95], [6.89, 6.65, 1.09], [11.9, 9.58, 6.75], [12.41, 9.39, 13.52], [9.56, 1.07, 3.49], [12.16, 5.76, 4.38], [1.67, 8.86, 7.11], [1.78, 8.26, 1.32], [11.1, 4.33, 9.21], [9.98, 4.15, 2.26], [5.47, 2.39, 6.26], [4.36, 4.52, 3.63], [5.0, 10.11, 7.57], [10.94, 12.15, 4.95], [11.33, 0.92, 7.98], [6.55, 6.76, 7.57], [6.71, 9.84, 0.51], [1.53, 11.47, 0.66], [1.17, 5.3, 2.14], [8.45, 5.63, 4.7], [10.91, 3.39, 5.98], [9.18, 7.92, 12.43], [10.04, 11.63, 1.58], [3.07, 11.28, 4.85], [6.05, 7.94, 11.24], [3.25, 5.32, 9.66], [0.16, 6.14, 12.41], [5.78, 0.64, 12.53], [7.06, 12.19, 4.2], [12.21, 8.48, 10.01], [7.78, 9.02, 5.6], [12.69, 0.17, 2.34], [2.87, 2.78, 12.14], [12.92, 3.12, 0.32]], "Si": [[8.27, 7.04, 6.27], [11.66, 10.09, 4.7], [7.1, 8.05, 13.07], [10.41, 5.43, 5.56], [3.41, 9.62, 6.2], [5.92, 8.52, 6.49], [1.6, 6.36, 0.31], [10.3, 2.82, 7.95], [3.81, 3.16, 5.19], [10.72, 13.02, 3.0], [0.94, 9.61, 13.48]]}}, "density": {"method": "The volume that VASP's r²SCAN+rVV10 gave after the learned potential's quench.", "known_error": "It was about 4% under the measured density in 32 chalcogenide glasses and films.", "g_per_cm3": 3.14}, "thermal_conductivity": {"method": "Calculated by the harmonic theory of Allen and Feldman, in r²SCAN+rVV10 without spin, by our plane-wave PAW DFT code. That relaxed the cell's atoms again at its volume, to 0.003 eV/Å, and found its force constants by perturbation theory, at 300 eV and Γ. They were interpolated to 4×4×4 wavevectors. The long-ranged forces of the Born charges are left out in this cell, and the levels there are smeared by 0.05 eV. A mode's diffusivity sums its couplings to the others by the heat flux, and we gave that sum's delta function a Gaussian's standard deviation of 0.64 meV, which is four spacings of the lower half of the modes. The modes have Bose–Einstein statistics, and the structure is frozen at every temperature. Anharmonicity, the long free paths of sound waves, any electrons' heat and a film's interfaces are left out.", "known_error": "It usually reads low, and it failed its check on changes. For about 35 chalcogenide glasses and films at room temperature, it gave a median of about 0.75 of the measured value, and 0.6 to 1.15 for eight in ten. Most bulk selenides read about 0.7, as did Ge₂Sb₂Te₅, the best-measured film, while one laboratory's films and two Te-rich glasses mostly read high. It followed the changes among bulk Ge–Ga–Se glasses, but among like tellurides it did worse than assuming none. Other temperatures are unchecked, and many such glasses soften or crystallise below 600 K.", "cautions": ["Some of these results are doubtful; see the notes after them."], "at_300_k_w_per_m_k": 0.226, "along_x_y_and_z_at_300_k_w_per_m_k": [0.263, 0.223, 0.192], "by_temperature_w_per_m_k": {"100 K": 0.188, "150 K": 0.208, "200 K": 0.218, "250 K": 0.223, "300 K": 0.226, "400 K": 0.229, "500 K": 0.231, "600 K": 0.232}, "notes_on_the_results": {"cautions": ["In this cell, some interpolated modes away from Γ are imaginary, and are left out.", "Its response to a field was very uneven, or off by over 10% by the program's estimate, so it was run again without the field."]}}, "run_times": ["r²SCAN+rVV10 relaxation, perturbation theory with a field and Allen–Feldman sums in our DFT code (100 atoms): 589 s on 16 vCPUs (AMD EPYC).", "r²SCAN+rVV10 relaxation, perturbation theory and Allen–Feldman sums in our DFT code (100 atoms): 445 s on 16 vCPUs (AMD EPYC)."]}